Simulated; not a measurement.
{"formula": "Y2MgS4", "space_group": "Fd-3m", "property": "point defect", "of": {"defect": "N on S's site"}, "method": {"name": "r²SCAN supercell at one k-point, searched from several starting structures in PBEsol, corrected for its size, and set against HSE06's band edges", "program": "VASP 6.6.1, with our DFT code for the band edges and the permittivity, and pydefect 0.10.1 for the correction", "known_error": "Twenty-four acceptors' levels were 0.26 eV from measured ones on average, and mostly too deep; formation energies were 0.5 eV off for Schottky and Frenkel pairs, nearly all in halides, and a like calculation of neutral oxygen vacancies was 0.8 eV off."}, "notes": ["Only the nearest neighbours are listed, so longer bonds may be left out.", "The remaining notes are on the crystal's structure and ground state.", "The gap in r²SCAN is typically 20 to 30% too narrow, by our tests."], "caution": "Some of these results are doubtful; see the notes after them.", "values": {"stable_charges": null, "transition_levels": null, "formation_energy_with_fermi_level_at_valence_band_top_eV": null, "formation_energy_with_fermi_level_in_mid_gap_eV": null}, "structure": {"origin_choice": 2, "cell": {"a": 11.141}, "sites": [["Y", "16c", 0, 0, 0], ["Mg", "8b", 0.375, 0.375, 0.375], ["S", "32e", 0.2456, 0.2456, 0.2456]], "relaxed_in": "r²SCAN", "starting_structure": "a calculated one from the Materials Project"}, "ground_state": {"method": "r²SCAN", "program": "our DFT code", "energy_above_hull_meV_per_atom": 11, "magnetic_order": "none"}, "notes_on_the_results": {"notes": ["Charges from +3 to −1 were calculated, in a supercell of 56 atoms whose images lie 11.1 Å apart. There, at one mean-value k-point, away from Γ, VASP relaxed 16 defect structures with PBEsol, and then, with r²SCAN, the best at each charge that the defect held. A relaxation stops, often at its first step in the second functional, once it is predicted to gain under 4 meV more in the first or 8 meV in the second, and that gain is counted. One that runs out of steps may have up to 50 meV left. The size correction (after Kumagai and Oba) uses a static permittivity of 11.8.", "The band edges are HSE06's, by our DFT code, 2.8 eV apart. Aligned by the mean electrostatic potential, HSE06's valence-band top lies 0.40 eV below r²SCAN's, and its conduction-band bottom 0.10 eV above r²SCAN's, whose gap is 2.28 eV with the supercell's settings. Unless it is said below, a deep level stays put while those edges move, so its depth changes by that edge's shift.", "The defect's levels aren't settled, since at a charge of +3 the whole cell rearranged. Started from the same rearrangement, the perfect supercell gains nothing that matters in PBEsol, so the rearrangement is the defect's own, and reaches too far for this cell.", "The study goes on without counting those runs of the defect, so none of the numbers below is settled. That leaves no calculated state at a charge of +3, though one there may be stable. It may lie far lower, so any formation energy below may be far too high, and any charge beyond those that were calculated is a guess. As the Fermi level rises through the gap, the defect's charge goes from +2 to −1. (+2/−1) lies 0.75 eV above the valence-band top and 2.04 eV below the conduction-band bottom. It takes more than one electron at once (negative U), and there the charge +1 lies 0.10 eV higher and 0 lies 0.10 eV higher with its hole self-trapped (and its self-interaction taken out). A missing state could only deepen the acceptor level.", "At a charge of −1, it has 1 Mg at 2.15 Å and 3 Y at 2.28 Å, where S had 1 Mg at 2.50 Å and 3 Y at 2.74 Å, and lies 0.3 Å off the site. At a charge of +2, with one unpaired electron and 60% of the atoms' spin on one N, it has 1 S at 1.72 Å and 3 Y at 2.32 to 2.69 Å, where S had 1 Mg at 2.50 Å and 3 Y at 2.74 Å (of which 1 Mg is now 5.25 Å away), and lies 1.6 Å off the site, and 2 Mg atoms have moved 1.1 to 1.2 Å away from the defect's site.", "Formation energy, not settled: 1.87 eV with the Fermi level in mid-gap (1.02 eV at the valence-band top and 0.48 eV at the conduction-band bottom), under the conditions of growth that favour the defect most, with chemical potentials, counted from the elements at 0 K, of −1.03 eV for N and −2.00 eV for S, in equilibrium with N₂ gas at 1000 K and 1 bar, solid Y₂S₃ (structure by analogy) and solid Y₄N₂S₃ from the Materials Project. These energies put the crystal 11 meV per atom above its competing phases of other formulas, which is within the functional's error, so it is taken as level with them, which narrows the chemical potentials' range or fixes them.", "At a charge of 0 the defect can capture an electron from the conduction-band bottom, which frees 2.13 eV. Its luminescence isn't settled, since its levels aren't, so these numbers are only for information. The atoms then move, by 2.5 amu^½ Å in mass-weighted distance, and give 0.66 eV to phonons, so the emission peaks at 1.47 eV. Of that relaxation, 0.21 eV is the correction for the cell's size, mostly for the ions' polarisation beyond it. The motion and its forces are only those within the cell. By the forces that set off that motion, the phonons' mean energy is 33 meV, and so the Huang–Rhys factor is 20. That makes the band 0.35 eV wide at half its height in the cold, and 0.46 eV at 300 K. The two states' parabolas cross 0.82 eV up, which is the classical barrier to capture without light. Any error in HSE06's gap passes into these energies. This capture is at the level (0/−1), 0.65 eV above the valence-band top and 2.13 eV below the conduction-band bottom. That isn't among the levels above, since the state at a charge of 0 misses being stable by 0.10 eV where it comes nearest. In that state the hole traps itself. 54% of its orbital is on one N, with 23% in all on two Y nearby. The N's bond to Mg, of 2.15 Å, lengthens by 0.11 Å, and its 3 bonds to Y, of 2.28 Å, lengthen by between 0.12 and 0.19 Å.", "At a charge of +3 at least one starting structure didn't settle, or rearranged the whole cell, and is left out.", "These further numbers aren't settled. A state at a charge of +3 isn't counted, since the whole cell rearranged. If it is counted, then by r²SCAN's own states, at +3, +2, +1, 0 and −1, without the trapped one, the uncounted state at a charge of +3 misses being stable by 0.07 eV."]}, "run_times": {"this_property": ["Our DFT code, r²SCAN single point (14 atoms, 3×3×3 k-mesh): 5 s on 4 vCPUs (Intel Xeon).", "Our DFT code, HSE06 single point (14 atoms, 3×3×3 k-mesh): 12 s on 16 vCPUs (AMD EPYC).", "Our DFT code, r²SCAN single point with band energies (14 atoms, 4×4×4 k-mesh, bands at 4 k-points): 7 s on 4 vCPUs (Intel Xeon).", "Our DFT code, r²SCAN DFPT Γ-point phonons, permittivity and Born charges with their ground state (14 atoms, 4×4×4 k-mesh, further k-points of its own for the field's response): 35 s on 16 vCPUs (AMD EPYC).", "pydefect, finite-size charge corrections, 26 runs: 2 to 4 s each on 4 vCPUs (AMD EPYC), summing to 73 s.", "Its runs, timed or not, include those on the perfect crystal, and any on an element, but not those behind its hull of competing phases."]}}